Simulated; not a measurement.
{"formula": "Ba3Pd4Zn2", "space_group": "C2/m", "property": "relaxed structure and formation energy", "method": {"name": "r²SCAN", "program": "dft", "known_error": "On alloys and other crystals with few anions or none in our tests, it missed measured formation enthalpies by 0.05 eV per atom and volumes by 1.5% on average. Its competing phases and elements may have used any of our builds. Put on one zero, their energies agreed within 0.13 meV per atom in nine of ten, but about one magnetic run in fifty ended in another state."}, "notes": ["A learned potential took the relaxation's first steps, and DFT finished it. No distortion of lower symmetry was looked for, except any that an order of spins or orbitals brings, so the crystal may be unstable against one.", "The hull is built from a list of measured and predicted phases of these elements, in the same method. Most of those were relaxed by a learned potential and then loosely by DFT, which in a few left the potential's cell as it was.", "In our tests the cohesive energies of 22 transition metals missed by 0.4 eV per atom on average, and a compound carries its elements' errors in proportion.", "The states at the Fermi level are averaged over about 0.1 eV.", "A label such as Ba1 counts that element's sites, in the structure's order.", "The formation energy is relative to bcc Ba, fcc Pd (ferromagnetic in r²SCAN, unlike the real metal; the moments lower that metal by about 10 meV per Pd atom) and hcp Zn."], "values": {"formation_energy_eV_per_atom": -0.554, "energy_above_hull_meV_per_atom": 43, "cohesive_energy_eV_per_atom": 3.38, "band_gap_eV": 0.0, "states_at_fermi_level_per_eV_per_atom": 0.45, "unenhanced_sommerfeld_coefficient_mJ_per_K2_per_mol_of_atoms": 1.07, "density_g_per_cm3": 6.9, "volume_Å3_per_atom": 25.9, "magnetic_order": "none", "dimensions_of_bonding": 3, "is_polar": false, "nearest_neighbours_Å": {"Pd–Zn": 2.53, "Ba–Pd": 3.15}, "neighbours": {"Ba1": "8 Pd (4 at 3.36, 2 at 3.60 and 2 at 3.77 Å) and 4 Zn at 3.58 Å", "Ba2": "8 Pd (6 at 3.15 to 3.45 and 2 at 3.90 Å), 4 Zn (2 at 3.38, 1 at 3.46 and 1 at 3.80 Å) and 1 Ba at 3.67 Å", "Pd1": "3 Zn (2 at 2.53 and 1 at 2.60 Å), 2 Pd at 3.02 Å and 6 Ba at 3.15 to 3.90 Å", "Pd2": "1 Zn at 2.54 Å, 2 Pd at 2.76 Å and 6 Ba at 3.25 to 3.60 Å", "Zn": "4 Pd (2 at 2.53, 1 at 2.54 and 1 at 2.60 Å) and 5 Ba (2 at 3.38, 1 at 3.46 and 2 at 3.58 Å)"}, "lowest_mixture_of_other_formulas": [{"formula": "BaPd", "space_group": "P6_3/mmc", "share_of_atoms": 0.333, "formation_energy_eV_per_atom": -0.589, "structure_is_from": "the Materials Project"}, {"formula": "BaPd3Zn2", "space_group": "P6/mmm", "share_of_atoms": 0.333, "formation_energy_eV_per_atom": -0.656, "structure_is_from": "Alexandria"}, {"formula": "BaPdZn", "space_group": "P6_3/mmc", "share_of_atoms": 0.333, "formation_energy_eV_per_atom": -0.546, "structure_is_from": "OQMD"}], "energy_above_that_mixture_meV_per_atom": 43}, "structure": {"cell": {"a": 11.982, "b": 4.479, "c": 9.319, "beta": 111.25}, "sites": [["Ba", "2a", 0, 0, 0], ["Ba", "4i", 0.3773, 0, 0.3114], ["Pd", "4i", 0.1625, 0, 0.43], ["Pd", "4i", 0.2775, 0, 0.9325], ["Zn", "4i", 0.3367, 0, 0.6968]], "relaxed_in": "r²SCAN", "before_relaxation": {"source": "a calculated one from the Alexandria database", "space_group": "C2/m", "cell": {"a": 12.075, "b": 4.514, "c": 9.44, "beta": 111.1}, "sites": [["Ba", "2a", 0, 0, 0], ["Ba", "4i", 0.3777, 0, 0.3108], ["Pd", "4i", 0.1603, 0, 0.4309], ["Pd", "4i", 0.2774, 0, 0.9334], ["Zn", "4i", 0.3369, 0, 0.6975]]}}, "notes_on_the_results": {"notes": ["Another structure of this formula, one built by analogy with a form of Ba₃Pd₄In₂, in space group C2/m too but with its atoms arranged differently, lies 15 meV per atom below the crystal. That structure has a formation energy of −0.569 eV per atom and 25.2 Å³ per atom, and is listed with 9 atoms in its primitive cell. On its own mesh of k-points, that structure's gap is zero in r²SCAN.", "No lower state came from starting with parallel spins."]}, "run_times": {"relaxation_and_ground_state": ["The learned potential PET-MAD, first guess at the structure, which DFT may not use (9 atoms): 18 s on 4 vCPUs (Intel Xeon).", "r²SCAN single point, 2 runs (9 atoms): 16 s (144 k-points, light settings) and 21 s (36 k-points, spin-polarised) on 4 vCPUs (Intel Xeon).", "r²SCAN single point, 3 runs (9 atoms): from 5 s (144 k-points, spin-polarised, light settings) to 7 s (480 k-points) on 16 vCPUs (AMD EPYC), summing to 17 s.", "r²SCAN relaxation (9 atoms, 189 k-points, 5 steps): 7 s on 16 vCPUs (AMD EPYC).", "r²SCAN single point with band energies (9 atoms, 240 k-points, bands at 282 k-points): 11 s on 16 vCPUs (AMD EPYC).", "Together these used 13 vCPU-minutes."]}}